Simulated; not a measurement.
{"step": "Ru(EtCp)2* → Ru(EtCp)* + (EtCp)*", "covered_by": "NH*, 6 in the cell, or 3.8 a nm²", "abbreviations": {"EtCp": "ethylcyclopentadienyl, C7H9"}, "face": "Ru(0001)", "about": "Part of a network of reactions for the thermal atomic layer deposition of Ru on itself. The slab was cut from the crystal at rev-vdW-DF2's lattice (a = 2.711, c = 4.276 Å), and is 6.4 Å thick, with its lowest 50% of atoms held. In rev-vdW-DF2's tests of this slab with Cl, CO and an adatom, a finer k-mesh than the energies' moved an energy of adsorption by up to 0.01 eV (0.5%), a wider cell (where the site was the same) by 0.01 eV (0.6%), and more held layers by 0.07 eV (3.3%), where the percentages are of those energies' mean size.", "method": "Plane-wave PAW DFT in our DFT code. rev-vdW-DF2 made the structures and vibrations, from starts that learned potentials proposed, and r²SCAN+rVV10, optB88-vdW and RPBE are single points on those structures. optB88-vdW is close kin to rev-vdW-DF2, so their agreement shows little. RPBE has no dispersion, so it binds large fragments too weakly, to the slab and to each other. A star marks what is adsorbed. Energies are electronic, with no zero-point energy unless they say so. PET-MAD ran with D3 dispersion. The slab is Ru100, with its lowest 50 atoms held, in a cell of 1.59 nm² by 27.5 Å, with a dipole correction. Its k-mesh is 2×2 shifted for structures and 3×3 shifted for energies, which are extrapolated from a Gaussian smearing of 0.2 eV. Each energy had a search for lower electronic states. rev-vdW-DF2's also tested for a magnet, and the other methods have spin only where it found one. In a bond or a structure the slab's atoms are marked (s) and the layer's (l), and z is from the slab's highest atom under the layer alone. Atoms count as bonded within 1.22 times the sum of their covalent radii plus 0.1 Å, and hollows of different stacking aren't told apart. Wavenumbers are with the slab held still, so by the reduced mass the stretch of a bond to one of its atoms is too low, by up to about half where that atom is much the lighter. The layer is held still too, so the stretch of a heavy atom's bond to one of its light atoms can be several times too low. The layer's copies are spectators, and whatever the equation names is added to them. Every structure has that same count, which stay whole on the slab but are arranged anew, and its energy is taken against the layer alone, as its own search arranged it, which needn't be the lowest way. What is added can squeeze the spectators into the rest of a small cell, which can cost more than on a wide face at this coverage. Only a metal atom that is added, bare or in a complex, may bond to spectators, and not if one of its ligands is their like. Any other bond to one counts as another species, and so as another step. Whether such a layer would form, or last at a process's temperature, isn't tested here. Each reactant and product is at its lowest found, in a cell of its own with the whole layer. But Ru(EtCp)2* was sought by landing the free molecule, so a lower form may lie behind a barrier. A path may pass through such a form, and the values still count from the given one.", "the_layer_alone_in_rev-vdW-DF2": {"copies_by_their_bonds": {"N to 3 Ru": 6}}, "search": "The learned potential PET-MAD began 64 scans, tried tops in 128 further arrangements of the spectators, and refined the lowest. DFT tried 2 of its lowest paths, and a lower one may exist. Moves between sites, of the spectators too, are taken to be faster than the step.", "known_errors": ["Against 15 barriers of small molecules on Ru, Rh, Ir and NiAl, derived from measurements (three are those of functionals that match molecular beams, one of them RPBE), the mean absolute error was 0.41 eV (46% of the mean size) in rev-vdW-DF2, 0.50 (55%) in r²SCAN+rVV10, 0.35 (39%) in optB88-vdW and 0.16 (18%) in RPBE. On average rev-vdW-DF2 put the 7 from the gas 0.56 eV (77%) too low, the 5 splittings on the surface 0.29 eV (31%) too low and the 3 recombinations 0.28 eV (22%) too high. In rev-vdW-DF2, 29 differences between them of over 0.2 eV (0.87 on average) were 58% off, and 86% had the right sign. So rev-vdW-DF2 missed our pass mark (0.2 eV and 25%, with differences under 50% off and 85% right in sign). RPBE met it. Trends between faces are barely tested. No measured case had a halogen, a precursor or a large ligand, or was on Mo or a silicide.", "In all 26 whole reactions that were checked against tabulated enthalpies (of metal halides, carbonyls and RuO₄), all four methods put the way from the gaseous precursor to the film too far uphill, by a mean 1.6 to 1.9 eV a molecule (47% to 57% of the mean size). Their spread doesn't show this error, and how it's shared among the steps is unknown.", "That check is of clean faces. Among spectators only two values were checked, water's binding among O on Ru and CO's barrier to burning among O on Rh (with 0.44 of a layer, against the measured 0.5), and the mean absolute error was 0.18 eV (20% of the mean size) in rev-vdW-DF2, 0.33 (37%) in r²SCAN+rVV10, 0.18 (21%) in optB88-vdW and 0.27 (30%) in RPBE. These are too few for a pass.", "A lower arrangement may exist. A fragment that is no step's reactant has seldom had such a start.", "Of 161 random states and tops on covered faces, a search twice as long from another seed found one lower by over 0.1 eV for 29 (18%), by 1.12 eV at most, and only a higher one for 25. It found one for 1 of the 2 that had none.", "In 14 random cases with no spin in the narrower cells, VASP's r²SCAN+rVV10 gave the saddles' heights over their two ends within 0.008 eV of this program's on average (1.0% of their mean size), and 0.04 eV at worst."], "outcome": "On the lowest proposed path DFT couldn't converge this step's saddle, so the barrier is only an estimate, which may be too high or too low. The top is no stationary point: DFT relaxed it with its reacting coordinates held where PET-MAD's path was highest, and with springs on any other bond within the adsorbate that was about to part. Its distances from the slab were held too, as a first relaxation slid away from that point or was otherwise unsound. ", "top_above_the_reactants_eV": {"clean": {"rev-vdW-DF2": 1.25, "r²SCAN+rVV10": 1.25, "optB88-vdW": 1.31, "RPBE": 1.61}}, "top_above_the_free_molecule_eV": {"clean": {"rev-vdW-DF2": -0.2, "r²SCAN+rVV10": -0.58, "optB88-vdW": -0.15, "RPBE": 2.18}}, "in_rev-vdW-DF2": {"apart": {"Ru(EtCp)2*": "C to 1 Ru (×3); H to 1 Ru"}, "at_the_top": {"bonds_to_the_slab_Å": {"C26–Ru(s)": [2.39], "C28–Ru(s)": [2.19], "C30–Ru(s)": [2.38], "C32–Ru(s)": [2.21]}, "own_bonds_Å": {"C2–C6": 1.53, "Ru1–C9": 2.16, "C6–C9": 1.5, "Ru1–C10": 2.17, "C9–C10": 1.44, "Ru1–C12": 2.21, "C10–C12": 1.44, "Ru1–C14": 2.21, "C12–C14": 1.43, "Ru1–C16": 2.16, "C9–C16": 1.44, "C14–C16": 1.44, "C18–C22": 1.52, "C22–C25": 1.5, "C25–C26": 1.42, "Ru1–C28": 2.12, "C26–C28": 1.49, "Ru1–H29": 1.98, "C28–H29": 1.15, "Ru1–C30": 2.28, "C28–C30": 1.49, "C25–C32": 1.45, "C30–C32": 1.47}, "bader_charge_e": -0.23, "bader_charges_e": {"Ru1": 0.49, "C2": 0.03, "C6": 0.07, "C9": -0.07, "C10": -0.1, "C12": -0.08, "C14": -0.09, "C16": -0.11, "C18": 0.02, "C22": 0.04, "C25": -0.04, "C26": -0.12, "C28": -0.29, "C30": -0.27, "C32": -0.12}, "work_function_eV": {"the_layer_alone": 4.18, "with_it": 3.42}, "wavenumbers_cm-1": "148i 30 41 50 68 70 76 87 91 105 125 139 155 174 196 216 221 260 268 328 338 357 397 406 434 439 523 537 564 591 604 614 623 703 723 753 765 766 781 792 795 819 850 861 876 877 944 967 971 1000 1003 1029 1041 1042 1044 1049 1059 1136 1164 1186 1209 1223 1232 1247 1249 1275 1295 1333 1338 1355 1360 1370 1373 1387 1416 1418 1433 1434 1442 1445 1451 2474 2669 2771 2897 2899 2932 2943 2948 2996 3003 3006 3017 3056 3104 3113 3130 3138 3150", "to_the_nearest_spectators_Å": ["H7–H(l) 2.08", "H20–H(l) 2.11", "H4–H(l) 2.42"]}}, "notes": ["On the clean face, the saddle's mode hardly changes the reacting Ru–C distance, so it's mainly another motion, such as a turn, a slide or an approach to the slab.", "In RPBE the reactant lies above the free molecule at this structure, so barriers and rates from that state mean little there."], "run_times": ["a search for a fragment's layers with the learned potential PET-MAD (162 atoms): 2,599 s on 16 vCPUs (AMD EPYC).", "anneals by molecular dynamics, and relaxations with a learned potential, and not DFT (112 atoms): 93 s on one shared H100.", "relaxations with a learned potential, and not DFT (112 atoms): 1 s on one shared H100.", "rev-vdW-DF2 relaxation of a slab in our DFT code, 4 runs (112 atoms): 84 to 139 s each on 16 vCPUs (AMD EPYC).", "rev-vdW-DF2 single point on a slab in our DFT code, with a search for lower electronic states, 4 runs (112 to 145 atoms): 53 to 1,762 s each on 16 vCPUs (AMD EPYC, Intel Xeon).", "a search for a fragment's poses with the learned potential PET-MAD (133 atoms): 593 s on 16 vCPUs (AMD EPYC).", "a search for a step's saddles with the learned potential PET-MAD, 2 runs (133 to 145 atoms): 5,500 to 8,795 s each on 16 vCPUs (AMD EPYC).", "a search for a fragment's poses among spectators with the learned potential PET-MAD (145 atoms): 548 s on 16 vCPUs (AMD EPYC).", "rev-vdW-DF2 search for a saddle and its ends in our DFT code, with the learned potential PET-MAD choosing the steps (145 atoms): 21,830 s on 16 vCPUs (AMD EPYC).", "r²SCAN+rVV10 single point on a slab in our DFT code, with a search for lower electronic states, 2 runs (112 to 145 atoms): 317 to 453 s each on 16 vCPUs (AMD EPYC).", "optB88-vdW single point on a slab in our DFT code, with a search for lower electronic states, 2 runs (112 to 145 atoms): 142 to 365 s each on 16 vCPUs (AMD EPYC, Intel Xeon).", "RPBE single point on a slab in our DFT code, with a search for lower electronic states, 2 runs (112 to 145 atoms): 80 to 204 s each on 16 vCPUs (AMD EPYC).", "rev-vdW-DF2 relaxation of a held top in our DFT code, with the learned potential PET-MAD choosing the steps (145 atoms): 282 s on 16 vCPUs (Intel Xeon).", "rev-vdW-DF2 force constants of an adsorbate by finite differences in our DFT code, 6 runs (145 atoms): 1,262 to 4,900 s each on 16 vCPUs (AMD EPYC, Intel Xeon)."]}